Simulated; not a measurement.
{"material": "amorphous SiO₂/largely crystalline HfO₂ with an oxide layer of Pa, at 3.6×10¹⁴ cations/cm²", "family": "thinner and thicker dipole layers between amorphous silica and largely crystalline hafnia", "design": {"dopant": "Pa", "codopant": null, "share": 50, "cations": 4}, "added_cations_1e14_per_cm2": {"Pa": 3.63}, "method": "Learned potentials made this structure. NEP89 quenched the two films, and PET-MAD relaxed them, and then, with every mass set to 25 u, melted the middle of the stack at 5000 K, held it at 3200 K for 4.5 ps, cooled it to 1400 K in 9 ps and then to 100 K, and relaxed it. r²SCAN at 500 eV (PAW, Γ point, dipole correction) then relaxed it for up to 12 steps, towards 0.12 eV/Å. Atoms tagged 0 stayed where the potentials put them, and those tagged 2 moved as one body. The undoped stacks' and crystalline oxides' values were calculated beforehand in the DFT code, with the same PAW files. A threshold shift is the vacuum step of a blank, which is the same stack with a layer of HfO₂, less this stack's. The blank's layer has as many cations as this one. What HSE06 adds to the blank is taken from a blank with eight. No cell was tested for whether bonds still join the silica to the hafnia.", "check_against_measurements": "At this dose the method failed its check. With La, Al and Y, mean shifts from the blank were 0.165 V off, where predicting no shift gives 0.166, though the three came out in the measured order. From the stack with no layer, which wasn't the check's zero, they were 0.05 V off. The measured values were interpolated or scaled from other doses, and the other elements and quantities are unchecked at this one. No measured shift was compared for Pa.", "limits": "There is no silicon channel, gate metal or fixed charge, and the layer was put at the interface by hand. The potentials have no explicit long-range electrostatics. PET-MAD's energies favour large dipoles more than r²SCAN's do, so it probably exaggerates differences between layers. The slab's free faces can set its gap. The melt's height is fixed by an assumed volume for each oxide, which the added thickness mostly repeats.", "note": "This is one small glass. Its step scatters from glass to glass by 0.6 to 1.2 V, depending on the layer, so only the mean of many is a prediction. A state's shares are as the DFT code divides it among the atoms, and another division would give other shares.", "zero_of_the_shifts": "The blank only adds HfO₂ to HfO₂, which should shift nothing, yet its vacuum step lies 0.21 ± 0.05 V from that of the stack with no layer, for an unknown cause. So the zero of these shifts is unsure by about that much, and those from the blank were mostly more negative than the measured ones.", "threshold_shift_of_all_cells_V": {"mean": -0.233, "standard_error": 0.067, "cells": 126, "mean_from_the_stack_with_no_layer": -0.027}, "r2SCAN": {"vacuum_step_hafnia_less_silica_eV": -1.713, "slab_gap_eV": 2.319, "highest_filled_state_shares": {"Si": 0.04, "O": 0.96, "Hf": 0.0, "Pa": 0.0}, "lowest_empty_state_shares": {"Si": 0.0, "O": 0.09, "Hf": 0.0, "Pa": 0.91}, "threshold_shift_V": 0.701, "largest_force_left_eV_per_angstrom": 0.116, "dopants": {"Pa": {"effective_coordination_number": 4.92, "oxygen_bond_angstrom": 2.122, "share_of_its_oxygens_on_Si": 0.16, "share_of_its_oxygens_on_Hf": 0.74}}, "Si_O_Si_bridges": 45, "oxygens_on_one_Si": 7, "O_O_bonds": 0}, "structure_from_the_learned_potentials": {"cell_angstrom": [10.5, 10.5, 28.0], "elements": "Si O Si Si Si O O O O Si O O Si O O O O O Si O O Si O O Si Si O Si O Si O O O O Si O O Si O Si O O O Si Si O Si Si Si O Si O O O Si O O O O O O O O Si O O O O O Si O O Hf O Hf O O O O O O Hf O O O Hf Hf O Hf O O Hf Hf Hf O O Hf O Hf O O Hf Hf Hf O Hf O O O Hf O O Hf Hf Hf O O O O O O Hf O O Hf O O O O O O O O O O Hf O O Hf Hf O O O O Pa O Pa O O Pa O O Pa O O O O O", "tags": "00001001110001000001110011011001110110111000011011000011100110111100100022121212221221212222211121112112212222112212212112211122222111111211111111111111111111", "positions_angstrom": [[8.664, 9.329, 6.101], [10.185, 8.838, 6.04], [7.684, 6.596, 5.954], [7.259, 2.282, 8.38], [7.047, 8.131, 11.419], [2.057, 10.131, 6.022], [5.978, 1.662, 7.587], [3.272, 6.365, 11.966], [5.615, 7.386, 11.423], [2.754, 2.348, 8.968], [9.453, 3.037, 5.108], [3.985, 9.291, 7.498], [4.941, 5.082, 6.128], [1.642, 9.715, 10.64], [10.035, 4.465, 7.357], [1.264, 8.725, 8.086], [8.048, 9.364, 7.621], [1.68, 3.224, 8.154], [7.469, 8.053, 8.421], [4.116, 10.12, 12.491], [3.716, 7.315, 9.526], [0.284, 9.35, 11.656], [6.226, 5.941, 5.611], [8.746, 0.332, 5.491], [5.206, 4.317, 8.992], [4.358, 6.583, 10.833], [8.416, 2.32, 7.265], [9.485, 1.214, 10.241], [4.153, 3.142, 9.076], [5.539, 1.998, 6.041], [4.389, 0.881, 5.77], [9.444, 5.263, 11.896], [0.094, 7.74, 12.307], [7.95, 1.406, 9.59], [3.386, 0.126, 6.812], [2.322, 2.082, 10.483], [0.365, 5.013, 9.723], [2.026, 5.938, 5.975], [10.49, 0.604, 9.053], [5.23, 10.316, 11.35], [6.708, 3.667, 9.076], [6.88, 1.986, 5.118], [7.811, 8.13, 5.353], [4.512, 8.522, 8.799], [0.859, 4.606, 8.271], [9.718, 2.805, 10.694], [2.357, 2.838, 11.938], [1.22, 8.806, 6.465], [10.403, 4.239, 11.071], [5.084, 5.167, 10.358], [9.922, 4.499, 5.728], [8.8, 5.603, 5.332], [1.813, 5.718, 7.576], [5.887, 7.891, 8.28], [9.484, 6.682, 12.727], [3.19, 1.313, 18.366], [6.671, 9.654, 11.79], [4.932, 5.23, 7.731], [3.539, 5.602, 5.509], [10.072, 8.734, 10.145], [9.698, 0.251, 11.531], [0.9, 5.006, 5.211], [4.813, 9.687, 9.909], [0.66, 9.583, 9.336], [7.736, 7.955, 9.987], [9.56, 6.35, 14.331], [4.967, 3.49, 5.817], [1.839, 7.519, 5.722], [1.006, 9.799, 13.085], [8.409, 1.913, 5.694], [7.998, 6.759, 7.569], [3.024, 1.074, 8.055], [6.147, 5.246, 21.367], [7.259, 3.496, 21.076], [4.701, 10.458, 18.69], [9.98, 10.493, 20.879], [0.07, 7.57, 16.869], [7.59, 1.747, 22.89], [6.509, 4.985, 12.856], [4.781, 1.743, 22.842], [9.979, 3.489, 20.874], [3.483, 10.493, 22.465], [8.576, 9.731, 18.089], [2.011, 10.492, 21.073], [7.261, 10.498, 21.077], [1.911, 8.549, 16.866], [0.896, 1.743, 21.355], [5.646, 1.732, 19.236], [0.897, 8.743, 21.358], [2.339, 8.744, 22.888], [2.338, 1.746, 22.881], [8.735, 3.493, 22.463], [0.897, 5.242, 21.356], [1.934, 1.827, 16.862], [7.442, 5.038, 15.633], [0.498, 3.245, 16.767], [6.148, 8.747, 21.365], [0.968, 10.453, 17.067], [10.107, 3.615, 18.568], [2.019, 1.827, 13.093], [4.731, 10.496, 20.882], [4.581, 6.942, 18.738], [0.282, 5.755, 15.779], [8.734, 10.495, 22.465], [7.592, 5.244, 22.892], [2.653, 0.056, 13.711], [10.033, 1.744, 22.835], [4.782, 5.245, 22.841], [2.01, 6.993, 21.074], [6.145, 1.746, 21.366], [5.516, 1.42, 11.202], [5.711, 3.594, 16.981], [3.484, 6.992, 22.466], [3.481, 3.493, 22.465], [10.24, 10.398, 18.711], [9.978, 6.992, 20.875], [4.781, 8.743, 22.838], [4.816, 7.614, 14.115], [2.338, 5.243, 22.887], [5.743, 10.148, 17.106], [8.191, 3.446, 18.445], [8.737, 6.994, 22.466], [7.591, 8.75, 22.892], [9.511, 5.295, 17.329], [7.322, 5.039, 17.63], [7.987, 6.95, 18.387], [4.73, 6.994, 20.882], [10.033, 5.241, 22.831], [4.73, 3.493, 20.883], [2.01, 3.495, 21.07], [10.033, 8.738, 22.834], [1.501, 5.243, 14.242], [0.623, 8.668, 19.195], [2.629, 9.007, 15.136], [3.194, 1.434, 15.359], [9.923, 6.932, 18.688], [3.396, 5.351, 18.828], [7.259, 6.997, 21.082], [7.023, 8.646, 17.374], [4.566, 3.18, 15.368], [7.43, 8.138, 15.518], [5.716, 6.831, 17.099], [3.409, 8.618, 18.229], [3.807, 3.522, 12.223], [5.912, 3.271, 12.066], [5.797, 2.473, 13.973], [2.994, 6.598, 14.085], [4.471, 5.052, 14.756], [0.527, 5.302, 19.279], [4.335, 3.478, 18.695], [7.976, 7.402, 12.556], [1.25, 4.005, 11.898], [6.53, 6.503, 14.596], [2.201, 6.606, 16.214], [0.472, 1.783, 19.107], [3.145, 3.489, 16.878], [5.852, 8.676, 19.253], [5.956, 5.222, 19.234]]}, "structure_after_r2SCAN": {"cell_angstrom": [10.5, 10.5, 28.0], "elements": "Si O Si Si Si O O O O Si O O Si O O O O O Si O O Si O O Si Si O Si O Si O O O O Si O O Si O Si O O O Si Si O Si Si Si O Si O O O Si O O O O O O O O Si O O O O O Si O O Hf O Hf O O O O O O Hf O O O Hf Hf O Hf O O Hf Hf Hf O O Hf O Hf O O Hf Hf Hf O Hf O O O Hf O O Hf Hf Hf O O O O O O Hf O O Hf O O O O O O O O O O Hf O O Hf Hf O O O O Pa O Pa O O Pa O O Pa O O O O O", "tags": "00001001110001000001110011011001110110111000011011000011100110111100100022121212221221212222211121112112212222112212212112211122222111111211111111111111111111", "positions_angstrom": [[8.664, 9.329, 6.101], [10.185, 8.838, 6.04], [7.684, 6.596, 5.954], [7.259, 2.282, 8.38], [7.004, 8.081, 11.423], [2.057, 10.131, 6.022], [5.978, 1.662, 7.587], [3.192, 6.331, 11.967], [5.58, 7.318, 11.559], [2.76, 2.348, 8.961], [9.453, 3.037, 5.108], [3.985, 9.291, 7.498], [4.941, 5.082, 6.128], [1.577, 9.695, 10.694], [10.035, 4.465, 7.357], [1.264, 8.725, 8.086], [8.048, 9.364, 7.621], [1.68, 3.224, 8.154], [7.469, 8.053, 8.421], [4.062, 9.927, 12.573], [3.726, 7.319, 9.552], [0.2, 9.348, 11.694], [6.226, 5.941, 5.611], [8.746, 0.332, 5.491], [5.208, 4.328, 8.999], [4.317, 6.555, 10.867], [8.416, 2.32, 7.265], [9.439, 1.178, 10.214], [4.154, 3.146, 9.094], [5.539, 1.998, 6.041], [4.389, 0.881, 5.77], [9.519, 5.251, 11.899], [0.013, 7.783, 12.506], [7.902, 1.389, 9.595], [3.386, 0.126, 6.812], [2.308, 2.004, 10.465], [0.443, 4.969, 9.764], [2.026, 5.938, 5.975], [10.429, 0.512, 9.054], [5.152, 10.21, 11.427], [6.713, 3.671, 9.059], [6.88, 1.986, 5.118], [7.811, 8.13, 5.353], [4.512, 8.522, 8.799], [0.859, 4.606, 8.271], [9.717, 2.772, 10.644], [2.444, 2.782, 11.895], [1.22, 8.806, 6.465], [10.434, 4.176, 11.082], [5.108, 5.199, 10.346], [9.922, 4.499, 5.728], [8.8, 5.603, 5.332], [1.813, 5.718, 7.576], [5.887, 7.891, 8.28], [9.445, 6.62, 12.8], [2.745, 1.249, 18.45], [6.63, 9.592, 11.833], [4.932, 5.23, 7.731], [3.539, 5.602, 5.509], [10.069, 8.624, 10.202], [9.578, 0.203, 11.502], [0.9, 5.006, 5.211], [4.787, 9.642, 9.954], [0.628, 9.509, 9.367], [7.695, 7.922, 9.999], [9.277, 6.186, 14.374], [4.967, 3.49, 5.817], [1.839, 7.519, 5.722], [0.871, 9.981, 13.086], [8.409, 1.913, 5.694], [7.998, 6.759, 7.569], [3.024, 1.074, 8.055], [5.626, 5.087, 21.374], [6.737, 3.337, 21.084], [4.226, 10.313, 18.707], [9.458, 10.335, 20.886], [-0.246, 7.361, 16.882], [7.068, 1.588, 22.898], [6.526, 4.844, 12.873], [4.259, 1.585, 22.85], [9.458, 3.33, 20.882], [2.961, 10.334, 22.473], [8.136, 9.606, 18.039], [1.489, 10.334, 21.081], [6.739, 10.34, 21.084], [1.52, 8.399, 16.792], [0.374, 1.584, 21.363], [5.206, 1.56, 19.251], [0.376, 8.585, 21.366], [1.817, 8.586, 22.896], [1.816, 1.587, 22.889], [8.213, 3.335, 22.471], [0.375, 5.083, 21.364], [1.494, 1.693, 16.935], [7.006, 4.992, 15.627], [0.152, 3.286, 16.749], [5.626, 8.589, 21.372], [0.571, 10.279, 17.088], [9.61, 3.507, 18.555], [2.472, 1.864, 13.188], [4.21, 10.338, 20.89], [4.099, 6.799, 18.736], [0.049, 5.487, 15.856], [8.213, 10.337, 22.473], [7.07, 5.086, 22.9], [2.575, -0.058, 13.773], [9.511, 1.586, 22.842], [4.26, 5.086, 22.849], [1.488, 6.835, 21.082], [5.623, 1.588, 21.373], [5.409, 1.314, 11.273], [5.293, 3.472, 16.94], [2.962, 6.834, 22.474], [2.959, 3.335, 22.473], [9.787, 10.24, 18.7], [9.456, 6.834, 20.882], [4.259, 8.584, 22.846], [4.601, 7.419, 14.231], [1.816, 5.084, 22.895], [5.273, 10.018, 17.118], [7.701, 3.389, 18.462], [8.215, 6.835, 22.474], [7.069, 8.591, 22.9], [9.044, 5.192, 17.321], [6.884, 4.998, 17.6], [7.55, 6.867, 18.425], [4.208, 6.835, 20.889], [9.511, 5.083, 22.839], [4.208, 3.335, 20.89], [1.488, 3.336, 21.078], [9.511, 8.58, 22.842], [1.181, 5.196, 14.209], [0.129, 8.519, 19.226], [2.302, 8.742, 15.042], [2.765, 1.108, 15.528], [9.487, 6.8, 18.686], [2.958, 5.175, 18.808], [6.738, 6.838, 21.089], [6.559, 8.515, 17.382], [4.166, 3.026, 15.313], [7.142, 8.011, 15.557], [5.301, 6.726, 17.155], [2.944, 8.495, 18.221], [3.856, 3.578, 11.962], [5.872, 3.133, 12.119], [5.5, 2.34, 13.992], [2.765, 6.476, 14.104], [4.113, 4.841, 14.626], [0.048, 5.155, 19.29], [3.976, 3.344, 18.658], [7.934, 7.33, 12.549], [1.212, 3.812, 11.971], [6.454, 6.468, 14.398], [1.912, 6.425, 16.248], [-0.021, 1.657, 19.021], [2.768, 3.3, 16.842], [5.368, 8.549, 19.265], [5.474, 5.068, 19.225]]}, "run_times": ["melt and quench of 2 cells with the learned potential PET-MAD, 64 runs (158 atoms): 2,570 to 5,644 s each on 4 vCPUs (AMD EPYC, Intel Xeon).", "r²SCAN relaxation, 128 runs (158 atoms): 248 to 4,506 s each on 16 vCPUs (AMD EPYC, Intel Xeon).", "HSE06 single point, 4 runs (158 atoms): 393 to 903 s each on 16 vCPUs (AMD EPYC, Intel Xeon)."]}